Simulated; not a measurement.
{"step": "NH3* + O* → NH2* + OH*", "face": "RuAl(110)", "about": "Part of a network of reactions for the thermal atomic layer deposition of RuAl on itself. The slab was cut from the crystal at rev-vdW-DF2's lattice (a = 2.993 Å), and is 6.3 Å thick, with its lowest 50% of atoms held and Al and Ru outermost. In rev-vdW-DF2 its surface energy is 42% above that of the lowest face that was tried, (100), at chemical potentials midway between those of the film's equilibria with its two neighbouring solids. In rev-vdW-DF2's tests of this slab with Cl, CO and an adatom, a finer k-mesh than the energies' moved an energy of adsorption by up to 0.007 eV (0.4%), a wider cell (where the site was the same) by 0.01 eV (0.6%), and more held layers by 0.05 eV (2.7%), where the percentages are of those energies' mean size. The clean slab has no moment in rev-vdW-DF2, but r²SCAN+rVV10 has a magnetic state that is 1 meV an atom lower, which isn't used.", "method": "Plane-wave PAW DFT in our DFT code. rev-vdW-DF2 made the structures and vibrations, from starts that learned potentials proposed, and r²SCAN+rVV10, optB88-vdW and RPBE are single points on those structures. optB88-vdW is close kin to rev-vdW-DF2, so their agreement shows little, and RPBE has no dispersion, so it binds large fragments too weakly. A star marks what is adsorbed. Each fragment is alone in its cell on a clean face, where a film that grows is crowded and rough. Energies are electronic, with no zero-point energy unless they say so. The slab is Al32Ru32, with its lowest 32 atoms held, in a cell of 1.01 nm² by 22.5 Å, with a dipole correction. Its k-mesh is 2×2 shifted for structures and 3×3 for energies, which are extrapolated from a Gaussian smearing of 0.2 eV. Each energy had a search for lower electronic states. rev-vdW-DF2's also tested for a magnet, and the other methods have spin only where it found one. Wavenumbers are with the slab held still, so by the reduced mass the stretch of a bond to one of its atoms is too low, by up to about half where that atom is much the lighter. Reactants and products are each at their lowest found, and apart, from runs that aren't among those timed here. Atoms count as bonded within 1.22 times the sum of their covalent radii plus 0.1 Å, and hollows of different stacking aren't told apart.", "search": "The learned potential PET-MAD began 18 scans and 40 guesses with the bonds half made, and refined the lowest, which it also tried at 24 other places. Another learned potential climbed from 32 copies of the lowest tops. DFT tried 4 of the lowest paths, and a lower one may exist. Moves between sites and conformers are taken to be faster than the step. One calculator jumped between all these structures, which is the likely cause of any warning on its trajectory's energy.", "known_errors": ["Against 15 barriers of small molecules on Ru, Rh, Ir and NiAl, derived from measurements (three are those of functionals that match molecular beams, one of them RPBE), the mean absolute error was 0.41 eV (46% of the mean size) in rev-vdW-DF2, 0.50 (55%) in r²SCAN+rVV10, 0.35 (39%) in optB88-vdW and 0.16 (18%) in RPBE. On average rev-vdW-DF2 put the 7 from the gas 0.56 eV (77%) too low, the 5 splittings on the surface 0.29 eV (31%) too low and the 3 recombinations 0.28 eV (22%) too high. In rev-vdW-DF2, 29 differences between them of over 0.2 eV (0.87 on average) were 58% off, and 86% had the right sign. So rev-vdW-DF2 missed our pass mark (0.2 eV and 25%, with differences under 50% off and 85% right in sign). RPBE met it. Trends between faces are barely tested. No measured case had a halogen, a precursor or a large ligand, or was on Mo or a silicide.", "A random 162 steps were searched again on PET-MAD alone, about three times as hard and from another seed. In rev-vdW-DF2 its top was over 0.1 eV lower (about 14% of a typical barrier) in 24, and that much higher in 11. Only 10 of the lower ones were converged saddles that lead to the products, and those were at most 0.5 eV lower.", "As a test of the program alone, VASP made r²SCAN+rVV10 single points on the same structures for 1099 steps of smaller fragments without spin. Its barriers differed from our DFT code's by a mean 0.004 eV (0.6% of their mean size), and by at most 0.03."], "outcome": "The top is a saddle that was converged on DFT's forces, with a negative curvature along its mode. DFT relaxations from its two sides gave the structures before and after it. Those could stop at 0.05 eV/Å, so either may be a shelf and no true minimum.", "top_above_the_reactants_eV": {"rev-vdW-DF2": 1.14, "r²SCAN+rVV10": 1.22, "optB88-vdW": 1.15, "RPBE": 1.16, "range": "0.08 eV, 7% of their mean size (0.08 eV without RPBE)"}, "reaction_energy_eV": {"rev-vdW-DF2": 0.4, "r²SCAN+rVV10": 0.44, "optB88-vdW": 0.42, "RPBE": 0.47, "range": "0.07 eV, 16% of their mean size (0.04 eV without RPBE)", "signs": "agree"}, "rates": {"about": "By transition-state theory, at kT/h over the highest in free energy of the top and the two sides, with no tunnelling, diffusion or count of equivalent paths. Where two fragments meet, a constant is per site, and is to be multiplied by both coverages. The adsorbate's atoms vibrate harmonically on a rigid slab, with imaginary modes and those under 50 cm⁻¹ raised to that, which understates the entropy of what is loosely bound.", "°C": [200, 300, 400], "forward": {"rev-vdW-DF2_zero_point_change_to_the_top_eV": -0.12, "rev-vdW-DF2_prefactor_over_the_top_at_300_°C_per_s": "8.4e+11", "log10_rate_constant_per_s": {"rev-vdW-DF2": [1.0, 2.9, 4.3], "r²SCAN+rVV10": [0.2, 2.2, 3.7], "optB88-vdW": [1.0, 2.9, 4.2], "RPBE": [0.8, 2.8, 4.1], "range": [0.8, 0.7, 0.6], "range_without_RPBE": [0.8, 0.7, 0.6]}}, "backward": {"rev-vdW-DF2_zero_point_change_to_the_top_eV": -0.07, "rev-vdW-DF2_prefactor_over_the_top_at_300_°C_per_s": "4.2e+12", "log10_rate_constant_per_s": {"rev-vdW-DF2": [5.4, 6.7, 7.6], "r²SCAN+rVV10": [5.0, 6.4, 7.3], "optB88-vdW": [5.6, 6.8, 7.7], "RPBE": [6.0, 7.2, 8.0], "range": [1.0, 0.8, 0.7], "range_without_RPBE": [0.6, 0.4, 0.4]}}}, "in_rev-vdW-DF2": {"apart": {"NH3*": "N to 1 Ru", "O*": "O to 1 Al and 2 Ru", "NH2*": "N to 2 Ru", "OH*": "O to 2 Al"}, "along_the_path": {"before": {"eV_against_the_top_on_the_structures_mesh": -1.23, "parting_N1–H2_Å": 1.02, "forming_H2–O5_Å": 2.81, "bonded": "N to 1 Ru; O to 1 Al and 2 Ru"}, "top": {"eV_against_the_top_on_the_structures_mesh": 0.0, "parting_N1–H2_Å": 1.6, "forming_H2–O5_Å": 1.06, "bonded": "N to 1 Ru; O to 1 Al and 1 Ru"}, "after": {"eV_against_the_top_on_the_structures_mesh": -0.03, "parting_N1–H2_Å": 2.09, "forming_H2–O5_Å": 0.99, "bonded": "N to 1 Ru; O to 1 Al and 1 Ru"}}, "at_the_top": {"bonds_to_the_slab_Å": {"N1–Ru(s)": [2.08], "O5–Al(s)": [1.83], "O5–Ru(s)": [2.12]}, "own_bonds_Å": {"N1–H3": 1.02, "N1–H4": 1.02, "H2–O5": 1.06}, "bader_charge_e": -1.15, "bader_charges_e": {"N1": -1.09, "H2": 0.56, "H3": 0.34, "H4": 0.35, "O5": -1.31}, "work_function_eV": {"clean": 4.91, "with_it": 4.67}, "d_band_centre_of_the_bonded_atoms_when_clean_eV": -0.83, "largest_move_of_a_slab_atom_Å": 0.18, "wavenumbers_cm-1": "200i 117 149 324 427 447 479 622 701 959 1177 1482 2019 3354 3447", "structure_Å": "N1 0.00 0.00 2.05; H2 -0.92 1.30 1.91; H3 -0.41 -0.78 2.57; H4 0.77 0.38 2.60; O5 -1.24 2.18 1.41; Ru(s) 0.56 -0.43 0.09; Al(s) -0.11 2.07 -0.02; Ru(s) -2.84 2.05 0.02"}}, "run_times": ["a search for a fragment's poses with the learned potential PET-MAD (68 atoms): 84 s on 16 vCPUs (Intel Xeon).", "a search for a step's saddles with the learned potential PET-MAD (69 atoms): 943 s on 16 vCPUs (AMD EPYC).", "rev-vdW-DF2 search for a saddle and its ends in our DFT code, with the learned potential PET-MAD choosing the steps, 2 runs (69 atoms): 430 to 1,529 s each on 16 vCPUs (Intel Xeon).", "rev-vdW-DF2 relaxation of a slab in our DFT code (64 atoms): 22 s on 16 vCPUs (AMD EPYC).", "rev-vdW-DF2 single point on a slab in our DFT code, with a search for lower electronic states, 3 runs (64 to 69 atoms): 40 to 566 s each on 16 vCPUs (AMD EPYC, Intel Xeon).", "r²SCAN+rVV10 single point on a slab in our DFT code, with a search for lower electronic states, 2 runs (64 to 69 atoms): 60 to 180 s each on 16 vCPUs (AMD EPYC, Intel Xeon).", "optB88-vdW single point on a slab in our DFT code, with a search for lower electronic states, 2 runs (64 to 69 atoms): 61 to 106 s each on 16 vCPUs (Intel Xeon).", "RPBE single point on a slab in our DFT code, with a search for lower electronic states, 2 runs (64 to 69 atoms): 20 to 22 s each on 16 vCPUs (AMD EPYC, Intel Xeon).", "searches for saddles and their ends with a learned potential, and not DFT (69 atoms): 22 s on one shared H100.", "rev-vdW-DF2 force constants of an adsorbate by finite differences in our DFT code (69 atoms): 570 s on 16 vCPUs (AMD EPYC)."]}